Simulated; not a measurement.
{"formula": "Sr3CaPtO6", "space_group": "R-3c", "property": "electronic permittivity and Born charges", "method": {"name": "HSE06 perturbation theory, with the ions held, on the structure from r²SCAN", "program": "dft", "known_error": "In our tests of HSE06 on 19 crystals without moments, the electronic permittivity was typically 2% from the measured one, and at worst 35% too low."}, "notes": ["The indices and the reflectance, at normal incidence, hold well below the gap and above the vibrations, and the polarisability is by Clausius and Mossotti's relation. A single permittivity is a mean over directions, and the single index and the reflectance follow from the mean electronic permittivity. The principal indices are listed lowest first, and the birefringence is their spread.", "Tensors have x along a and y in the plane of a and b, and a Born tensor is that of the atom at its site's listed position, with a row for each direction of the field.", "The structure's stability wasn't tested in HSE06.", "The values leave out spin–orbit coupling.", "The remaining notes are on the crystal's structure and ground state.", "In our tests on compounds of Rh, Ir, Pd, Pt or Au with oxygen or a halogen, the gap in r²SCAN was typically 30 to 50% narrower than HSE06's, which may itself be too wide."], "values": {"electronic_permittivity": 3.99, "refractive_index": 2.0, "principal_refractive_indices": [1.977, 1.977, 2.039], "birefringence": 0.062, "reflectance_below_the_gap": 0.111, "electronic_polarisability_Å3_per_formula_unit": 18.7, "electronic_permittivity_tensor": [[3.91, 0, 0], [0, 3.91, 0], [0, 0, 4.16]], "born_charges_e": [{"site": "Sr", "mean": 2.62, "tensor": [[2.6, 0, 0], [0, 2.91, 0.45], [0, 0.37, 2.35]]}, {"site": "Ca", "mean": 2.25, "tensor": [[1.55, 0, 0], [0, 1.55, 0], [0, 0, 3.65]]}, {"site": "Pt", "mean": 2.21, "tensor": [[2.12, -0.01, 0], [0.01, 2.12, 0], [0, 0, 2.39]]}, {"site": "O", "mean": -2.05, "tensor": [[-1.68, 0.42, -0.28], [0.33, -2.29, 0.62], [-0.31, 0.64, -2.18]]}]}, "structure": {"cell": {"a": 9.733, "c": 11.504}, "sites": [["Sr", "18e", 0.3652, 0, 0.25], ["Ca", "6a", 0, 0, 0.25], ["Pt", "6b", 0, 0, 0], ["O", "36f", 0.0242, 0.1802, 0.3938]], "relaxed_in": "r²SCAN", "starting_structure": "a guess, made by putting other elements into another crystal's structure, and relaxing or resizing it with learned potentials"}, "ground_state": {"method": "r²SCAN", "program": "dft", "energy_above_hull_meV_per_atom": 0, "magnetic_order": "none"}, "run_times": {"this_property": ["HSE06 single point (22 atoms, 3×3×3 k-mesh): 18 s on 16 vCPUs (AMD EPYC).", "HSE06 DFPT permittivity and Born charges with their ground state (22 atoms, 3×3×3 k-mesh, further k-points of its own for the field's response): 50 s on 32 vCPUs (AMD EPYC).", "Together these used 31 vCPU-minutes."]}}